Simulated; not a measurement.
{"formula": "K2GeF6", "space_group": "P-3m1", "property": "point defect", "of": {"defect": "O on F's site"}, "method": {"name": "r²SCAN supercell at one k-point, searched from several starting structures in PBEsol, relaxed in VASP, given its energies by single points in our DFT code, corrected for its size, and set against HSE06's band edges", "program": "VASP 6.6.1 for the supercells' structures, with our DFT code for their energies, our DFT code for the band edges and the permittivity, and pydefect 0.10.1 for the correction", "known_error": "Twenty-four acceptors' levels were 0.26 eV from measured ones on average, and mostly too deep; formation energies were 0.5 eV off for Schottky and Frenkel pairs, nearly all in halides, and a like calculation of neutral oxygen vacancies was 0.8 eV off. All those tests but the oxygen vacancies' had VASP's energies for the supercells, and not our DFT code's. The cells weren't relaxed again in our DFT code, which would usually change the energies only slightly. A capture's relaxation and emission peak are more sensitive to that."}, "notes": ["Charges from +3 to −1 were calculated, in a supercell of 54 atoms whose images lie 9.7 Å apart. There, at one mean-value k-point, away from Γ, VASP relaxed 15 defect structures with PBEsol, and then, with r²SCAN, the best at each charge that the defect held. A relaxation stops, often at its first step in the second functional, once it is predicted to gain under 4 meV more in the first or 8 meV in the second, and that gain is counted. One that runs out of steps may have up to 50 meV left. The size correction (after Kumagai and Oba) uses a static permittivity of 5.7 to 7.5 by axis.", "The remaining notes are on the crystal's structure and ground state.", "The gap of a halide in r²SCAN is typically 25 to 35% too narrow, by our tests."], "values": {"host_band_gap_eV": 8.74, "stable_charges": [2, 1, 0, -1], "transition_levels": [{"charges": "+2/+1", "above_valence_band_eV": 0.74, "below_conduction_band_eV": 8.0}, {"charges": "+1/0", "above_valence_band_eV": 2.02, "below_conduction_band_eV": 6.73}, {"charges": "0/-1", "above_valence_band_eV": 4.74, "below_conduction_band_eV": 4.0}], "formation_energy_with_fermi_level_at_valence_band_top_eV": {"+2": null, "+1": null, "0": 1.83, "-1": 6.57}, "formation_energy_with_fermi_level_in_mid_gap_eV": 1.83, "growth_for_these_energies": {"favours_the_defect": "most", "chemical_potentials_from_elements_at_0_K_eV": {"O": -1.1, "F": -2.99}, "in_equilibrium_with": ["O₂ gas at 1000 K and 1 bar", "solid KF from the Materials Project", "solid K₄Ge₉O₂₀ from the Materials Project"]}, "unpaired_electrons": {"+2": 1, "+1": null, "0": 1, "-1": 0}, "capture_of_a_carrier": {"charge_before": -1, "captures": "hole", "zero_phonon_line_eV": 4.74, "relaxation_energy_eV": 1.85, "mean_phonon_energy_meV": 55, "huang_rhys_factor": null, "classical_barrier_to_nonradiative_capture_eV": null, "emission_peak_if_radiative_eV": 2.89, "emission_width_at_300_K_eV": 0.85}}, "structure": {"cell": {"a": 5.61, "c": 4.614}, "sites": [["K", "2d", "1/3", "2/3", 0.2991], ["Ge", "1a", 0, 0, 0], ["F", "6i", 0.1539, 0.8461, 0.7805]], "relaxed_in": "r²SCAN", "starting_structure": "a measured one from the Crystallography Open Database"}, "ground_state": {"method": "r²SCAN", "program": "our DFT code", "energy_above_hull_meV_per_atom": 0, "magnetic_order": "none"}, "notes_on_the_results": {"notes": ["Aligned by the mean electrostatic potential, HSE06's valence-band top lies 1.13 eV below r²SCAN's, and its conduction-band bottom 0.37 eV above r²SCAN's, whose gap is 7.24 eV with the supercell's settings. Unless it is said below, a deep level stays put while those edges move, so its depth changes by that edge's shift.", "The formation energies and levels are from single points in our DFT code with r²SCAN, at the same k-point, on the structures that VASP relaxed: the perfect cell's and the defect's at charges of +3, +2, +1, 0 and −1. The elements' energies are our DFT code's too, as the chemical potentials are. The structures, the spins, the orbitals that decide which states count and the relaxation that follows a capture are VASP's. So are r²SCAN's own gap and band edges above, and the energy by which the perfect crystal traps a carrier, which therefore compares only roughly with the energies here.", "At a charge of −1, it has 1 Ge at 1.73 Å, where F had 1 Ge at 1.81 Å. At a charge of 0, with one unpaired electron and 90% of the atoms' spin on one O, it has 1 Ge at 1.84 Å, where F had 1 Ge at 1.81 Å. At a charge of +1, it has 1 F at 1.49 Å and 1 Ge at 1.95 Å, where F had 1 Ge at 1.81 Å, and lies 0.6 Å off the site, and one F atom has moved 0.9 Å towards the defect's site. At a charge of +2, with one unpaired electron and 74% of the atoms' spin on one O, it has 1 F at 1.38 Å, where F had 1 Ge at 1.81 Å (of which 1 Ge is now 2.23 Å away), and lies 0.6 Å off the site, and one F atom has moved 1.1 Å towards the defect's site.", "At a charge of −1 the defect can capture a hole from the valence-band top, which frees 4.74 eV. The atoms then move, by 3.7 amu^½ Å in mass-weighted distance, and give 1.85 eV to phonons, so the emission peaks at 2.89 eV. Of that relaxation, 0.73 eV is the correction for the cell's size, mostly for the ions' polarisation beyond it. The motion and its forces are only those within the cell. By the forces that set off that motion, the phonons' mean energy is 55 meV. That makes the band 0.75 eV wide at half its height in the cold, and 0.85 eV at 300 K. The classical barrier to capture and the Huang–Rhys factor are too sensitive to the small forces that were left on the initial structure to be given. Any error in HSE06's gap passes into these energies. Stiff modes rule the phonons' mean energy, so a Huang–Rhys factor made from it would be a lower bound. The hole is taken from its band's edge, though by this method it first traps itself in this crystal, by 1.75 eV, which would lower the zero-phonon line by as much. In our tests in GaN, this method's emission peaks were 0.15 to 0.9 eV too low.", "Where this defect's charge is +3 or +2, an atom has left its site, or a carrier lies some way off, so the defect has no clear centre. The size correction's point charge is then put at whichever of several places, among the defect's parts, makes the correction largest. One point charge describes so extended a defect only roughly, so those energies and their levels are less sure.", "F₂ and O₂ are taken as no richer than at 1000 K and 1 bar, and all else is at 0 K. With the Fermi level near enough to the valence-band top, or less than 2.17 eV below the conduction-band bottom, its energy may be below zero, and if so it would form until it had pushed the Fermi level back.", "The size correction reaches 1.6 eV, so the energy at a charge of +2 is less sure. The level (+2/+1) lies inside r²SCAN's own valence band, and would leave the gap if it moved with that edge to HSE06's. By this method, the last hole at a charge of +2 and +1 is bound hardly more deeply, if at all, than one that traps itself in the perfect crystal, which gains 1.75 eV with its self-interaction avoided. So it may belong or pass to the host, and those charges may not be stable. Only the nearest neighbours are listed, so longer bonds may be left out. HSE06 often makes so wide a gap too narrow, by a few tenths of an eV or, in the widest, by over 2 eV, so levels may lie further from one edge or both than is given, and one just inside the true gap may be missed. The edges' error also passes into the formation energies of charged states, and of those with a shallow or localised carrier.", "At one or more charges, the potentials at the distant atoms, on which the correction for the supercell's size is aligned, disagree among themselves. So that correction is unusually uncertain there, and the values that it's likeliest to spoil aren't given.", "With two or more holes, this defect may have a lower structure than the search found, since the atoms around it can then bond or move in more ways than were tried. So the values that this is likeliest to change aren't given, and the others are for the structures that were found."]}, "run_times": {"this_property": ["Our DFT code, r²SCAN single point (9 atoms, 80 k-points): 5 s on 4 vCPUs (AMD EPYC).", "Our DFT code, HSE06 single point with band energies (9 atoms, 48 k-points, bands at 2 k-points): 18 s on 16 vCPUs (AMD EPYC).", "Our DFT code, r²SCAN single point with band energies (9 atoms, 175 k-points, bands at 4 k-points): 7 s on 4 vCPUs (AMD EPYC).", "Our DFT code, r²SCAN DFPT Γ-point phonons, permittivity and Born charges with their ground state (9 atoms, 80 k-points, further k-points of its own for the field's response): 13 s on 16 vCPUs (AMD EPYC).", "pydefect, finite-size charge corrections, 17 runs: 2 to 4 s each on 4 vCPUs, summing to 38 s.", "Our DFT code, r²SCAN single point, 6 runs (54 atoms, 1 k-point): from 17 s to 83 s (spin-polarised) on 4 vCPUs (Intel Xeon), summing to 3.9 min.", "Its runs, timed or not, include those on the perfect crystal, and any on an element, but not those behind its hull of competing phases."]}}